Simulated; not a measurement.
{"material": "ScAu on diamond(001)", "family": "contacts to diamond", "design": {"semiconductor": "diamond", "face": "(001)", "contact": "ScAu", "termination": null}, "name": "ScAu on diamond(001)", "semiconductor": "diamond", "semiconductor_face": "(001)", "contact": "ScAu", "contact_structure": "relaxed from COD 1510291", "contact_space_group": "Pm-3m", "spin": "none, so any magnetic order is left out", "terminating_element": null, "segregated_element": null, "method": "Periodic cells of alternating semiconductor and contact, each with two interfaces and its own orientation of the contact, which takes the strain. The learned potential PET-MAD chose each cell's endings and arrangement. Our DFT code then relaxed all but the semiconductor's middle in r²SCAN (PAW, 480 eV). A barrier joins r²SCAN's Fermi level to the bulk's HSE06 band edges through the electrostatic potential in that middle, with spin–orbit coupling in the valence edge. It and the interface energy are means of the cell's two interfaces. The interface energy is against the bulk semiconductor and the strained contact, whose strain energy is the learned potential's, at the chemical potentials given, which are in the middle of any range that is left free, and against the pure element for any added atoms. That with no reservoir has each cell at the potentials that favour it least, of those that the two crystals allow. A relaxation has settled once its forces are under 0.12 eV/Å and the next step promises under 0.03 eV, or once they are under 0.35 eV/Å and two steps have gained under 0.03 eV.", "check_against_measurements": {"summary": "This method failed its comparison with measurements on such contacts. Against published hole barriers of 38 contacts on bare or terminated diamond, it was 0.62 eV off (root mean square), and 0.31 eV too high on average. The difference between two contacts or terminations was 0.66 eV off, which ties with the 0.67 eV of predicting none. Compounds and interface energies are unchecked. That comparison came before terminated faces were made to keep their order, and a rerun of most of those cases was no better. The calculated gap is 5.30 eV, against a measured 5.47 (as quoted by Baumann and Nemanich, Journal of Applied Physics 83, 2072, 1998). So these values are this method's, and aren't known to be a real contact's.", "properties": {}}, "notes": ["every interface is clean and at 0 K; the search lets the outer 3 to 4 Å of each crystal mix, which for a reactive metal can take up most or all of the contact, as that may be only 11 Å thick", "the search is short and can miss the lowest arrangement, and the barriers have no image lowering or band bending", "the k-mesh is shifted to leave out the zone's centre, so states at a band's very edge aren't sampled; a negative barrier means that the Fermi level lies in the band, and its size is rough", "VASP supplied the band edges' small steps from the k-mesh to the true extrema, and the spin–orbit shift"], "electron_barrier_eV": 4.37, "hole_barrier_eV": 0.93, "hse06_band_gap_eV": 5.3, "interface_energy_J_per_m2": 2.44, "interface_energy_with_no_reservoir_J_per_m2": 3.14, "values_are": "means over the cells", "cells_without_a_result": 0, "barrier_standard_error_eV": 0.1, "barrier_standard_error_is": "from the 0.14 eV by which such a contact's cells usually scatter", "chemical_potentials_against_the_elements_eV": {"C": 0.0, "Sc": -0.88, "Au": -0.88}, "cells": [{"contact_face": "(100)", "contact_strains_percent": [5.2, 5.2], "area_angstrom2": 25.4, "formula": "C88Au8Sc10", "electron_barrier_eV": 4.45, "hole_barrier_eV": 0.85, "interface_energy_J_per_m2": 2.25, "k_mesh": [6, 6, 1], "largest_force_eV_per_angstrom": 0.261, "relaxation_settled": true, "thickest_mixed_layer_angstrom": 0.0, "contact_atoms": 18, "contact_atoms_over_3.6_angstrom_from_the_semiconductors": 14, "structure_from_the_learned_potential": {"lattice_angstrom": [[5.035, 0.0, 0.0], [0.0, 5.035, 0.0], [1.358, 2.074, 34.767]], "species": ["Sc", "Sc", "Au", "Au", "Sc", "Sc", "C", "C", "C", "C", "C", "C", "C", "C", "C", "C", "C", "C", "C", "C", "C", "C", "C", "C", "C", "C", "C", "C", "C", "C", "C", "C", "C", "C", "C", "C", "C", "C", "C", "C", "C", "C", "C", "C", "C", "C", "C", "C", "C", "C", "C", "C", "C", "C", "C", "C", "C", "C", "C", "C", "C", "C", "C", "C", "C", "C", "C", "C", "C", "C", "C", "C", "C", "C", "C", "C", "C", "C", "C", "C", "C", "C", "C", "C", "C", "C", "C", "C", "C", "C", "C", "C", "C", "C", "Sc", "Sc", "Au", "Au", "Sc", "Sc", "Au", "Au", "Sc", "Sc", "Au", "Au"], "cartesian_positions_angstrom": [[1.224, 2.595, -14.669], [3.671, 0.212, -14.516], [3.777, 2.765, -13.214], [1.124, 0.017, -13.112], [1.273, 2.513, -11.402], [3.793, 5.025, -11.035], [2.527, 1.658, -9.745], [5.027, 1.668, -9.75], [2.535, 3.379, -9.749], [5.034, 3.379, -9.749], [3.784, 3.684, -8.916], [1.255, 1.35, -8.919], [3.779, 1.357, -8.924], [1.266, 3.688, -8.923], [1.253, -0.001, -8.102], [3.774, 5.045, -8.088], [1.258, 2.522, -7.923], [3.776, 2.514, -7.915], [2.512, 0.002, -7.178], [5.034, 5.035, -7.175], [5.036, 2.52, -7.068], [2.515, 2.514, -7.068], [5.033, 1.244, -6.232], [5.032, 3.793, -6.227], [2.517, 1.24, -6.229], [2.516, 3.793, -6.234], [3.776, 1.243, -5.341], [1.259, 3.793, -5.345], [1.256, 1.241, -5.34], [3.771, 3.787, -5.342], [3.776, 2.515, -4.454], [1.258, 2.52, -4.458], [1.26, 5.032, -4.443], [3.776, -0.002, -4.445], [2.518, 2.518, -3.561], [2.518, 0.0, -3.561], [0.0, 2.518, -3.561], [0.0, 0.0, -3.561], [2.518, 3.777, -2.67], [2.518, 1.259, -2.67], [0.0, 3.777, -2.67], [0.0, 1.259, -2.67], [3.777, 1.259, -1.78], [3.777, 3.777, -1.78], [1.259, 1.259, -1.78], [1.259, 3.777, -1.78], [3.777, 2.518, -0.89], [3.777, 5.036, -0.89], [1.259, 2.518, -0.89], [1.259, 5.036, -0.89], [0.0, 0.0, 0.0], [0.0, 2.518, 0.0], [2.518, 0.0, 0.0], [2.518, 2.518, 0.0], [0.0, 1.259, 0.89], [0.0, 3.777, 0.89], [2.518, 1.259, 0.89], [2.518, 3.777, 0.89], [1.259, 3.777, 1.78], [1.259, 1.259, 1.78], [3.777, 3.777, 1.78], [3.777, 1.259, 1.78], [1.259, 0.0, 2.67], [1.259, 2.518, 2.67], [3.777, 0.0, 2.67], [3.777, 2.518, 2.67], [2.518, 2.518, 3.561], [2.518, 0.0, 3.561], [5.036, 2.518, 3.561], [5.036, 0.0, 3.561], [2.511, 3.791, 4.45], [2.513, 1.244, 4.445], [5.029, 1.243, 4.448], [5.035, 3.791, 4.447], [1.256, 3.783, 5.336], [1.258, 1.247, 5.323], [3.772, 3.798, 5.333], [3.768, 1.25, 5.33], [3.77, 2.525, 6.166], [1.256, 2.513, 6.173], [3.769, 5.044, 6.274], [1.249, 5.035, 6.275], [2.517, 2.519, 7.011], [5.026, 2.519, 7.021], [2.512, 5.038, 7.19], [5.023, 5.036, 7.201], [5.031, 1.347, 8.02], [5.035, 3.688, 8.023], [2.518, 1.363, 8.018], [2.514, 3.675, 8.017], [3.767, 1.674, 8.844], [1.264, 1.655, 8.852], [1.27, 3.373, 8.845], [3.765, 3.387, 8.848], [2.525, 0.022, 10.134], [5.04, 2.539, 10.504], [5.049, 5.03, 12.202], [2.521, 2.213, 12.32], [2.539, 4.772, 13.611], [5.041, 2.417, 13.772], [5.088, 4.982, 15.331], [2.5, 2.134, 15.414], [2.564, 4.71, 16.874], [5.03, 2.359, 16.992], [5.123, 4.931, 18.453], [2.476, 2.101, 18.533]]}, "structure_relaxed_in_r2scan": {"lattice_angstrom": [[5.035, 0.0, 0.0], [0.0, 5.035, 0.0], [1.391, 1.999, 34.715]], "species": ["Sc", "Sc", "Au", "Au", "Sc", "Sc", "C", "C", "C", "C", "C", "C", "C", "C", "C", "C", "C", "C", "C", "C", "C", "C", "C", "C", "C", "C", "C", "C", "C", "C", "C", "C", "C", "C", "C", "C", "C", "C", "C", "C", "C", "C", "C", "C", "C", "C", "C", "C", "C", "C", "C", "C", "C", "C", "C", "C", "C", "C", "C", "C", "C", "C", "C", "C", "C", "C", "C", "C", "C", "C", "C", "C", "C", "C", "C", "C", "C", "C", "C", "C", "C", "C", "C", "C", "C", "C", "C", "C", "C", "C", "C", "C", "C", "C", "Sc", "Sc", "Au", "Au", "Sc", "Sc", "Au", "Au", "Sc", "Sc", "Au", "Au"], "cartesian_positions_angstrom": [[1.206, 2.619, -14.638], [3.642, 0.263, -14.509], [3.757, 2.846, -13.228], [1.083, 0.035, -13.18], [1.255, 2.521, -11.393], [3.783, 5.026, -11.024], [2.523, 1.654, -9.758], [5.026, 1.653, -9.755], [2.521, 3.39, -9.755], [5.025, 3.39, -9.754], [3.774, 3.685, -8.91], [1.258, 1.343, -8.921], [3.774, 1.356, -8.913], [1.255, 3.692, -8.919], [1.259, -0.0, -8.102], [3.784, 5.04, -8.084], [1.259, 2.517, -7.932], [3.778, 2.519, -7.92], [2.519, 0.0, -7.176], [5.041, 5.034, -7.167], [5.038, 2.516, -7.073], [2.517, 2.517, -7.074], [5.04, 1.246, -6.229], [5.035, 3.787, -6.229], [2.519, 1.244, -6.233], [2.515, 3.791, -6.232], [3.778, 1.239, -5.341], [1.259, 3.793, -5.34], [1.264, 1.246, -5.339], [3.774, 3.785, -5.34], [3.777, 2.511, -4.455], [1.258, 2.52, -4.456], [1.259, 5.037, -4.444], [3.776, -0.005, -4.445], [2.518, 2.518, -3.561], [2.518, 0.0, -3.561], [0.0, 2.518, -3.561], [0.0, 0.0, -3.561], [2.518, 3.777, -2.67], [2.518, 1.259, -2.67], [0.0, 3.777, -2.67], [0.0, 1.259, -2.67], [3.777, 1.259, -1.78], [3.777, 3.777, -1.78], [1.259, 1.259, -1.78], [1.259, 3.777, -1.78], [3.777, 2.518, -0.89], [3.777, 5.036, -0.89], [1.259, 2.518, -0.89], [1.259, 5.036, -0.89], [0.0, 0.0, 0.0], [0.0, 2.518, 0.0], [2.518, 0.0, 0.0], [2.518, 2.518, 0.0], [0.0, 1.259, 0.89], [0.0, 3.777, 0.89], [2.518, 1.259, 0.89], [2.518, 3.777, 0.89], [1.259, 3.777, 1.78], [1.259, 1.259, 1.78], [3.777, 3.777, 1.78], [3.777, 1.259, 1.78], [1.259, 0.0, 2.67], [1.259, 2.518, 2.67], [3.777, 0.0, 2.67], [3.777, 2.518, 2.67], [2.518, 2.518, 3.561], [2.518, 0.0, 3.561], [5.036, 2.518, 3.561], [5.036, 0.0, 3.561], [2.518, 3.79, 4.45], [2.53, 1.244, 4.45], [5.048, 1.246, 4.45], [5.035, 3.789, 4.451], [1.258, 3.793, 5.341], [1.271, 1.249, 5.338], [3.777, 3.791, 5.34], [3.791, 1.242, 5.339], [3.785, 2.516, 6.177], [1.264, 2.519, 6.181], [3.784, 5.034, 6.283], [1.264, 5.039, 6.281], [2.526, 2.511, 7.023], [5.041, 2.512, 7.04], [2.524, 5.028, 7.197], [5.041, 5.029, 7.21], [5.038, 1.335, 8.027], [5.033, 3.686, 8.03], [2.522, 1.35, 8.017], [2.515, 3.669, 8.02], [3.772, 1.643, 8.861], [1.269, 1.64, 8.862], [1.264, 3.376, 8.863], [3.767, 3.38, 8.867], [2.518, 0.008, 10.131], [5.035, 2.507, 10.5], [5.078, 4.994, 12.286], [2.512, 2.146, 12.338], [2.553, 4.738, 13.617], [5.036, 2.4, 13.745], [5.13, 4.97, 15.363], [2.478, 2.09, 15.414], [2.585, 4.672, 16.87], [5.028, 2.342, 16.954], [5.147, 4.923, 18.41], [2.477, 2.046, 18.461]]}}, {"contact_face": "(100)", "contact_strains_percent": [-0.2, -0.2], "area_angstrom2": 57.1, "formula": "C180Au20Sc27", "electron_barrier_eV": 4.29, "hole_barrier_eV": 1.01, "interface_energy_J_per_m2": 2.63, "k_mesh": [4, 4, 1], "largest_force_eV_per_angstrom": 0.258, "relaxation_settled": true, "thickest_mixed_layer_angstrom": 0.0, "contact_atoms": 47, "contact_atoms_over_3.6_angstrom_from_the_semiconductors": 33, "structure_from_the_learned_potential": {"lattice_angstrom": [[7.553, 0.0, 0.0], [0.0, 7.553, 0.0], [-1.701, 3.232, 33.971]], "species": ["Au", "Au", "Au", "Au", "Au", "Sc", "Sc", "Sc", "Sc", "Sc", "Sc", "C", "C", "C", "C", "C", "C", "C", "C", "C", "C", "C", "C", "C", "C", "C", "C", "C", "C", "C", "C", "C", "C", "C", "C", "C", "C", "C", "C", "C", "C", "C", "C", "C", "C", "C", "C", "C", "C", "C", "C", "C", "C", "C", "C", "C", "C", "C", "C", "C", "C", "C", "C", "C", "C", "C", "C", "C", "C", "C", "C", "C", "C", "C", "C", "C", "C", "C", "C", "C", "C", "C", "C", "C", "C", "C", "C", "C", "C", "C", "C", "C", "C", "C", "C", "C", "C", "C", "C", "C", "C", "C", "C", "C", "C", "C", "C", "C", "C", "C", "C", "C", "C", "C", "C", "C", "C", "C", "C", "C", "C", "C", "C", "C", "C", "C", "C", "C", "C", "C", "C", "C", "C", "C", "C", "C", "C", "C", "C", "C", "C", "C", "C", "C", "C", "C", "C", "C", "C", "C", "C", "C", "C", "C", "C", "C", "C", "C", "C", "C", "C", "C", "C", "C", "C", "C", "C", "C", "C", "C", "C", "C", "C", "C", "C", "C", "C", "C", "C", "C", "C", "C", "C", "C", "C", "C", "C", "C", "C", "C", "C", "Sc", "Sc", "Sc", "Sc", "Sc", "Sc", "Au", "Au", "Au", "Au", "Au", "Sc", "Sc", "Sc", "Sc", "Sc", "Au", "Au", "Au", "Au", "Au", "Sc", "Sc", "Sc", "Sc", "Sc", "Au", "Au", "Au", "Au", "Au", "Sc", "Sc", "Sc", "Sc", "Sc"], "cartesian_positions_angstrom": [[3.027, 5.896, -12.593], [4.371, 2.984, -12.548], [7.023, 4.372, -12.557], [1.261, 1.402, -12.376], [5.646, -0.256, -12.501], [1.3, 5.027, -10.627], [5.031, 5.056, -10.55], [7.126, 2.637, -10.224], [7.2, 7.432, -10.167], [2.937, 7.45, -10.209], [2.897, 2.632, -10.154], [1.263, 1.258, -9.038], [1.271, 6.326, -8.983], [1.252, 3.744, -8.978], [5.844, 1.258, -8.849], [4.221, 1.26, -8.842], [4.234, 3.801, -8.786], [5.844, 3.799, -8.794], [5.849, 6.28, -8.79], [4.236, 6.28, -8.784], [1.27, 5.041, -8.142], [1.259, 2.51, -8.128], [1.265, 0.008, -8.126], [6.195, 2.513, -8.0], [6.198, 0.008, -7.992], [3.883, 2.517, -7.994], [3.881, 0.006, -7.992], [3.886, 5.037, -7.968], [6.196, 5.038, -7.971], [2.558, 5.034, -7.19], [7.532, 5.035, -7.195], [2.548, 2.512, -7.166], [7.529, 0.006, -7.173], [2.552, 0.009, -7.169], [7.525, 2.51, -7.166], [5.041, 0.002, -7.002], [5.04, 2.515, -7.008], [5.041, 5.037, -6.984], [7.548, 6.297, -6.277], [2.526, 3.776, -6.271], [7.54, 3.774, -6.268], [2.521, 6.299, -6.277], [2.526, 1.256, -6.266], [7.545, 1.255, -6.267], [5.039, 6.294, -6.151], [5.034, 3.772, -6.151], [5.036, 1.261, -6.158], [1.254, 3.78, -5.381], [1.26, 6.298, -5.377], [1.255, 1.261, -5.374], [6.303, 3.771, -5.315], [6.312, 6.294, -5.316], [3.764, 6.297, -5.324], [3.767, 3.774, -5.321], [6.309, 1.256, -5.318], [3.764, 1.259, -5.319], [1.26, 2.521, -4.475], [1.256, 5.036, -4.474], [1.26, 0.003, -4.47], [6.308, 5.032, -4.437], [3.763, 5.033, -4.44], [6.31, 7.554, -4.436], [3.761, 7.555, -4.438], [3.764, 2.518, -4.442], [6.308, 2.516, -4.439], [0.0, 0.0, -3.561], [0.0, 2.518, -3.561], [0.0, 5.036, -3.561], [2.518, 0.0, -3.561], [2.518, 2.518, -3.561], [2.518, 5.036, -3.561], [5.036, 0.0, -3.561], [5.036, 2.518, -3.561], [5.036, 5.036, -3.561], [0.0, 1.259, -2.67], [0.0, 3.777, -2.67], [0.0, 6.294, -2.67], [2.518, 1.259, -2.67], [2.518, 3.777, -2.67], [2.518, 6.294, -2.67], [5.036, 1.259, -2.67], [5.036, 3.777, -2.67], [5.036, 6.294, -2.67], [1.259, 6.294, -1.78], [1.259, 1.259, -1.78], [1.259, 3.777, -1.78], [3.777, 6.294, -1.78], [3.777, 1.259, -1.78], [3.777, 3.777, -1.78], [6.294, 6.294, -1.78], [6.294, 1.259, -1.78], [6.294, 3.777, -1.78], [1.259, 7.553, -0.89], [1.259, 2.518, -0.89], [1.259, 5.036, -0.89], [3.777, 7.553, -0.89], [3.777, 2.518, -0.89], [3.777, 5.036, -0.89], [6.294, 7.553, -0.89], [6.294, 2.518, -0.89], [6.294, 5.036, -0.89], [2.518, 5.036, 0.0], [2.518, 0.0, 0.0], [2.518, 2.518, 0.0], [5.036, 5.036, 0.0], [5.036, 0.0, 0.0], [5.036, 2.518, 0.0], [7.553, 5.036, 0.0], [7.553, 0.0, 0.0], [7.553, 2.518, 0.0], [2.518, 6.294, 0.89], [2.518, 1.259, 0.89], [2.518, 3.777, 0.89], [5.036, 6.294, 0.89], [5.036, 1.259, 0.89], [5.036, 3.777, 0.89], [7.553, 6.294, 0.89], [7.553, 1.259, 0.89], [7.553, 3.777, 0.89], [3.777, 3.777, 1.78], [3.777, 6.294, 1.78], [3.777, 1.259, 1.78], [6.294, 3.777, 1.78], [6.294, 6.294, 1.78], [6.294, 1.259, 1.78], [1.259, 3.777, 1.78], [1.259, 6.294, 1.78], [1.259, 1.259, 1.78], [3.777, 5.036, 2.67], [3.777, 7.553, 2.67], [3.777, 2.518, 2.67], [6.294, 5.036, 2.67], [6.294, 7.553, 2.67], [6.294, 2.518, 2.67], [1.259, 5.036, 2.67], [1.259, 7.553, 2.67], [1.259, 2.518, 2.67], [5.036, 2.518, 3.561], [5.036, 5.036, 3.561], [5.036, 0.0, 3.561], [7.553, 2.518, 3.561], [7.553, 5.036, 3.561], [7.553, 0.0, 3.561], [2.518, 2.518, 3.561], [2.518, 5.036, 3.561], [2.518, 0.0, 3.561], [5.021, 6.293, 4.436], [5.032, 1.256, 4.431], [5.026, 3.778, 4.439], [0.007, 3.78, 4.435], [-0.004, 6.294, 4.44], [0.019, 1.256, 4.437], [2.525, 6.299, 4.47], [2.52, 1.255, 4.484], [2.511, 3.774, 4.47], [6.298, 1.256, 5.265], [6.285, 6.293, 5.279], [6.294, 3.778, 5.268], [1.25, 6.298, 5.357], [3.784, 6.299, 5.381], [3.777, 3.777, 5.379], [1.249, 3.787, 5.379], [3.793, 1.266, 5.383], [1.255, 1.252, 5.383], [6.296, 2.516, 6.091], [6.295, 7.549, 6.11], [6.293, 5.039, 6.121], [1.234, 5.055, 6.277], [3.805, 5.043, 6.276], [3.805, 7.554, 6.278], [1.232, 7.538, 6.271], [3.809, 2.524, 6.307], [1.232, 2.523, 6.294], [7.45, 2.521, 7.081], [5.144, 2.524, 7.083], [7.451, 5.042, 7.106], [7.449, 7.553, 7.105], [5.134, 5.041, 7.114], [5.142, -0.003, 7.106], [2.525, 5.055, 7.238], [2.518, 7.55, 7.239], [2.517, 2.523, 7.259], [7.101, 3.759, 7.905], [7.106, 1.277, 7.903], [5.491, 3.758, 7.91], [5.486, 1.278, 7.902], [5.483, 6.297, 7.96], [7.108, 6.296, 7.958], [2.507, 1.234, 8.093], [2.526, 3.826, 8.089], [2.515, 6.295, 8.153], [0.879, 4.93, 9.279], [0.86, 0.101, 9.314], [4.134, 0.126, 9.284], [4.218, 4.916, 9.345], [6.313, 2.483, 9.662], [2.468, 2.539, 9.734], [5.734, 7.712, 11.582], [2.554, 6.097, 11.492], [4.33, 3.118, 11.653], [6.998, 4.507, 11.676], [0.789, 1.594, 11.712], [0.336, 6.802, 13.089], [4.808, 5.438, 13.081], [1.832, 3.855, 13.012], [6.324, 2.324, 13.379], [3.31, 0.828, 12.922], [2.564, 6.105, 14.83], [7.118, 4.658, 14.886], [3.962, 3.134, 14.785], [1.19, 1.555, 14.752], [5.576, 7.555, 14.84], [0.33, 6.916, 16.553], [4.832, 5.355, 16.542], [1.784, 3.799, 16.531], [6.315, 2.328, 16.63], [3.349, 0.83, 16.453], [2.547, 6.048, 18.201], [7.101, 4.618, 18.247], [4.086, 3.164, 18.246], [0.922, 1.614, 18.33], [5.705, 7.574, 18.297], [0.285, 6.864, 20.073], [4.859, 5.272, 20.006], [1.78, 3.915, 19.998], [6.367, 2.335, 20.154], [3.338, 0.828, 19.692]]}, "structure_relaxed_in_r2scan": {"lattice_angstrom": [[7.553, 0.0, 0.0], [0.0, 7.553, 0.0], [-1.724, 3.353, 33.998]], "species": ["Au", "Au", "Au", "Au", "Au", "Sc", "Sc", "Sc", "Sc", "Sc", "Sc", "C", "C", "C", "C", "C", "C", "C", "C", "C", "C", "C", "C", "C", "C", "C", "C", "C", "C", "C", "C", "C", "C", "C", "C", "C", "C", "C", "C", "C", "C", "C", "C", "C", "C", "C", "C", "C", "C", "C", "C", "C", "C", "C", "C", "C", "C", "C", "C", "C", "C", "C", "C", "C", "C", "C", "C", "C", "C", "C", "C", "C", "C", "C", "C", "C", "C", "C", "C", "C", "C", "C", "C", "C", "C", "C", "C", "C", "C", "C", "C", "C", "C", "C", "C", "C", "C", "C", "C", "C", "C", "C", "C", "C", "C", "C", "C", "C", "C", "C", "C", "C", "C", "C", "C", "C", "C", "C", "C", "C", "C", "C", "C", "C", "C", "C", "C", "C", "C", "C", "C", "C", "C", "C", "C", "C", "C", "C", "C", "C", "C", "C", "C", "C", "C", "C", "C", "C", "C", "C", "C", "C", "C", "C", "C", "C", "C", "C", "C", "C", "C", "C", "C", "C", "C", "C", "C", "C", "C", "C", "C", "C", "C", "C", "C", "C", "C", "C", "C", "C", "C", "C", "C", "C", "C", "C", "C", "C", "C", "C", "C", "Sc", "Sc", "Sc", "Sc", "Sc", "Sc", "Au", "Au", "Au", "Au", "Au", "Sc", "Sc", "Sc", "Sc", "Sc", "Au", "Au", "Au", "Au", "Au", "Sc", "Sc", "Sc", "Sc", "Sc", "Au", "Au", "Au", "Au", "Au", "Sc", "Sc", "Sc", "Sc", "Sc"], "cartesian_positions_angstrom": [[3.008, 5.864, -12.566], [4.353, 2.924, -12.556], [7.046, 4.29, -12.566], [1.257, 1.314, -12.37], [5.68, -0.323, -12.544], [1.268, 5.031, -10.612], [5.033, 5.042, -10.53], [7.107, 2.63, -10.2], [7.184, 7.448, -10.153], [2.957, 7.442, -10.189], [2.895, 2.62, -10.151], [1.259, 1.258, -9.028], [1.268, 6.336, -8.998], [1.251, 3.73, -8.997], [5.851, 1.257, -8.839], [4.221, 1.26, -8.838], [4.22, 3.796, -8.801], [5.848, 3.795, -8.801], [5.852, 6.276, -8.802], [4.223, 6.276, -8.798], [1.26, 5.034, -8.149], [1.261, 2.502, -8.111], [1.257, 0.013, -8.111], [6.194, 2.514, -7.984], [6.193, 0.002, -7.982], [3.881, 2.515, -7.982], [3.878, 0.003, -7.982], [3.877, 5.036, -7.974], [6.196, 5.035, -7.976], [2.54, 5.032, -7.2], [7.533, 5.032, -7.201], [2.54, 2.516, -7.173], [7.533, 0.006, -7.172], [2.539, 0.007, -7.173], [7.532, 2.515, -7.175], [5.036, 0.001, -7.001], [5.037, 2.517, -7.001], [5.037, 5.036, -6.989], [7.547, 6.292, -6.282], [2.523, 3.778, -6.274], [7.548, 3.777, -6.275], [2.522, 6.292, -6.282], [2.526, 1.262, -6.267], [7.545, 1.262, -6.267], [5.036, 6.295, -6.152], [5.036, 3.776, -6.153], [5.036, 1.259, -6.155], [1.259, 3.78, -5.377], [1.258, 6.296, -5.384], [1.259, 1.258, -5.374], [6.308, 3.776, -5.322], [6.311, 6.296, -5.324], [3.76, 6.295, -5.326], [3.763, 3.776, -5.322], [6.308, 1.258, -5.321], [3.763, 1.259, -5.32], [1.259, 2.518, -4.473], [1.259, 5.041, -4.474], [1.259, -0.001, -4.472], [6.308, 5.037, -4.442], [3.763, 5.037, -4.442], [6.308, 7.553, -4.44], [3.762, 7.552, -4.44], [3.762, 2.518, -4.44], [6.309, 2.517, -4.44], [0.0, 0.0, -3.561], [0.0, 2.518, -3.561], [0.0, 5.036, -3.561], [2.518, 0.0, -3.561], [2.518, 2.518, -3.561], [2.518, 5.036, -3.561], [5.036, 0.0, -3.561], [5.036, 2.518, -3.561], [5.036, 5.036, -3.561], [0.0, 1.259, -2.67], [0.0, 3.777, -2.67], [0.0, 6.294, -2.67], [2.518, 1.259, -2.67], [2.518, 3.777, -2.67], [2.518, 6.294, -2.67], [5.036, 1.259, -2.67], [5.036, 3.777, -2.67], [5.036, 6.294, -2.67], [1.259, 6.294, -1.78], [1.259, 1.259, -1.78], [1.259, 3.777, -1.78], [3.777, 6.294, -1.78], [3.777, 1.259, -1.78], [3.777, 3.777, -1.78], [6.294, 6.294, -1.78], [6.294, 1.259, -1.78], [6.294, 3.777, -1.78], [1.259, 7.553, -0.89], [1.259, 2.518, -0.89], [1.259, 5.036, -0.89], [3.777, 7.553, -0.89], [3.777, 2.518, -0.89], [3.777, 5.036, -0.89], [6.294, 7.553, -0.89], [6.294, 2.518, -0.89], [6.294, 5.036, -0.89], [2.518, 5.036, 0.0], [2.518, 0.0, 0.0], [2.518, 2.518, 0.0], [5.036, 5.036, 0.0], [5.036, 0.0, 0.0], [5.036, 2.518, 0.0], [7.553, 5.036, 0.0], [7.553, 0.0, 0.0], [7.553, 2.518, 0.0], [2.518, 6.294, 0.89], [2.518, 1.259, 0.89], [2.518, 3.777, 0.89], [5.036, 6.294, 0.89], [5.036, 1.259, 0.89], [5.036, 3.777, 0.89], [7.553, 6.294, 0.89], [7.553, 1.259, 0.89], [7.553, 3.777, 0.89], [3.777, 3.777, 1.78], [3.777, 6.294, 1.78], [3.777, 1.259, 1.78], [6.294, 3.777, 1.78], [6.294, 6.294, 1.78], [6.294, 1.259, 1.78], [1.259, 3.777, 1.78], [1.259, 6.294, 1.78], [1.259, 1.259, 1.78], [3.777, 5.036, 2.67], [3.777, 7.553, 2.67], [3.777, 2.518, 2.67], [6.294, 5.036, 2.67], [6.294, 7.553, 2.67], [6.294, 2.518, 2.67], [1.259, 5.036, 2.67], [1.259, 7.553, 2.67], [1.259, 2.518, 2.67], [5.036, 2.518, 3.561], [5.036, 5.036, 3.561], [5.036, 0.0, 3.561], [7.553, 2.518, 3.561], [7.553, 5.036, 3.561], [7.553, 0.0, 3.561], [2.518, 2.518, 3.561], [2.518, 5.036, 3.561], [2.518, 0.0, 3.561], [5.027, 6.294, 4.437], [5.028, 1.258, 4.438], [5.025, 3.777, 4.44], [0.009, 3.777, 4.439], [0.012, 6.294, 4.436], [0.009, 1.258, 4.439], [2.512, 6.295, 4.473], [2.518, 1.259, 4.479], [2.517, 3.776, 4.478], [6.295, 1.258, 5.273], [6.296, 6.293, 5.271], [6.294, 3.777, 5.272], [1.25, 6.295, 5.38], [3.78, 6.298, 5.37], [3.78, 3.779, 5.384], [1.254, 3.772, 5.382], [3.783, 1.259, 5.382], [1.255, 1.265, 5.382], [6.293, 2.518, 6.106], [6.295, 7.549, 6.116], [6.293, 5.037, 6.117], [1.239, 5.035, 6.281], [3.797, 5.045, 6.281], [3.798, 7.55, 6.281], [1.239, 7.555, 6.281], [3.798, 2.518, 6.304], [1.241, 2.519, 6.312], [7.455, 2.516, 7.087], [5.132, 2.517, 7.089], [7.451, 5.038, 7.094], [7.452, 7.549, 7.094], [5.135, 5.037, 7.097], [5.139, -0.003, 7.095], [2.518, 5.052, 7.218], [2.521, 7.54, 7.218], [2.523, 2.52, 7.257], [7.113, 3.756, 7.914], [7.111, 1.275, 7.911], [5.482, 3.755, 7.915], [5.477, 1.277, 7.915], [5.477, 6.294, 7.952], [7.11, 6.292, 7.952], [2.51, 1.217, 8.105], [2.526, 3.824, 8.105], [2.518, 6.295, 8.136], [0.887, 4.934, 9.258], [0.833, 0.106, 9.292], [4.149, 0.106, 9.269], [4.228, 4.918, 9.316], [6.307, 2.502, 9.642], [2.506, 2.524, 9.72], [5.684, 7.816, 11.647], [2.539, 6.172, 11.487], [4.309, 3.201, 11.671], [7.016, 4.563, 11.676], [0.801, 1.626, 11.684], [0.316, 6.858, 13.082], [4.799, 5.513, 13.058], [1.836, 3.91, 13.003], [6.335, 2.409, 13.346], [3.284, 0.898, 12.958], [2.556, 6.165, 14.838], [7.083, 4.73, 14.894], [3.981, 3.174, 14.783], [1.157, 1.61, 14.752], [5.581, 7.635, 14.85], [0.317, 6.972, 16.579], [4.818, 5.414, 16.553], [1.77, 3.859, 16.533], [6.31, 2.385, 16.63], [3.329, 0.893, 16.478], [2.557, 6.101, 18.217], [7.083, 4.67, 18.265], [4.057, 3.196, 18.26], [0.926, 1.668, 18.36], [5.657, 7.655, 18.321], [0.248, 6.928, 20.117], [4.838, 5.326, 20.046], [1.764, 3.982, 20.031], [6.354, 2.387, 20.145], [3.298, 0.874, 19.762]]}}], "notes_on_the_results": {"notes": ["the search could add or remove atoms at the chemical potentials given, as if from a reservoir, and the interface energy includes what that gained; had the two crystals been their only source, with pure elements left over, the same cells would give 3.14 J/m², or less if those elements reacted in turn"]}, "run_times": ["structure search with the learned potential PET-MAD, 4 runs (106 to 227 atoms): 751 to 2,186 s each on 16 vCPUs (AMD EPYC).", "r²SCAN relaxation in our DFT code, 2 runs (106 to 227 atoms): 243 to 331 s each on 16 vCPUs (AMD EPYC, Intel Xeon).", "r²SCAN single point in our DFT code (106 atoms): 199 s on 16 vCPUs (AMD EPYC).", "r²SCAN single point in our DFT code (227 atoms): 268 s on 16 vCPUs (AMD EPYC)."]}